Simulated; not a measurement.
{"formula": "MnW3(PO4)6", "space_group": "R3", "property": "magnetic ground state among collinear orders", "method": {"name": "r²SCAN+U (U = 1.7 eV on Mn and 3 eV on W)", "program": "dft", "known_error": "On oxides and halides with a U in our tests, it told rightly whether a magnet has a net moment or is an antiferromagnet in 158 of 184, missed measured ordered moments by 0.3 μB on average, and gave an order to 10 of 11 that really have none. Its competing phases and elements may have used one too. Put on one zero, their energies agreed within 0.13 meV per atom in nine of ten, but about one magnetic run in fifty ended in another state."}, "notes": ["The moments are spins alone, and a site's is that within a sphere whose radius is about 0.4 of its atom's shortest bond. That holds only a third to three quarters of a 4d or 5d ion's spin.", "A label such as W1 counts that element's sites, in the structure's order.", "The values with spin–orbit coupling rest on a further run, with no atom moved and the spins started along c. All the others leave it out.", "The gap in r²SCAN+U may be too narrow, but a U on Mo or W can also open a gap in a crystal that is really a metal.", "The magnetic orders were compared without spin–orbit coupling, which is strong on W, and can change which is lowest."], "caution": "Some of these results are doubtful; see the notes after them.", "values": {"magnetic_order": "ferromagnetic", "kind_of_order_is_decided_in_this_method": false, "net_moment_μB_per_formula_unit": 7.0, "magnetisation_T": 0.17, "site_moments_μB": {"Mn": 4.2, "W1": 0.47, "W2": 0.06, "W3": 0.47}, "with_spin_orbit": {"sizes_of_spin_moments_μB": {"Mn": 4.2, "W": {"from": 0.06, "to": 0.43}}, "net_spin_moment_μB_per_formula_unit": 6.84}, "without_it_on_the_same_k_points": {"sizes_of_spin_moments_μB": {"Mn": 4.2, "W": {"from": 0.06, "to": 0.47}}, "net_spin_moment_μB_per_formula_unit": 7.0}, "list_of_orders": [{"order": "parallel spins", "energy_meV_per_magnetic_atom": 0}, {"order": "spins opposed in none of the Mn–W1 pairs at 4.81 Å and all of the Mn–W3 pairs at 5.11 Å", "energy_meV_per_magnetic_atom": 0.9}, {"order": "spins opposed in all of the Mn–W1 pairs at 4.81 Å and none of the Mn–W3 pairs at 5.11 Å", "energy_meV_per_magnetic_atom": 0.9}]}, "structure": {"cell": {"a": 8.628, "c": 21.889}, "sites": [["Mn", "3a", 0, 0, -0.0012], ["W", "3a", 0, 0, 0.2185], ["W", "3a", 0, 0, 0.5023], ["W", "3a", 0, 0, 0.7174], ["P", "9b", 0.0474, 0.385, 0.7758], ["P", "9b", 0.0548, 0.6731, 0.2778], ["O", "9b", -0.0277, 0.8114, 0.554], ["O", "9b", 0.0511, 0.2091, 0.7673], ["O", "9b", 0.0124, 0.8257, 0.2712], ["O", "9b", 0.0698, 0.227, 0.0568], ["O", "9b", 0.1488, 0.4684, 0.8361], ["O", "9b", 0.1426, 0.4898, 0.1223], ["O", "9b", 0.1754, 0.7401, 0.6127], ["O", "9b", 0.1787, 0.7218, 0.3344]], "relaxed_in": "r²SCAN+U (U = 1.7 eV on Mn and 3 eV on W)", "starting_structure": "a calculated one from the Materials Project"}, "ground_state": {"method": "r²SCAN+U", "program": "dft", "energy_above_hull_meV_per_atom": 16}, "notes_on_the_results": {"notes": ["By their coarse meshes of k-points, the list's energies can be several meV off.", "The lowest orders that were compared lie within 1 meV per magnetic atom of each other, so in this method the crystal would order only below about 10 K, if at all, unless other pairs of spins couple more strongly.", "The magnetic order is undecided, since the lowest states are too close to rank with confidence. One of them has opposed spins and no net moment, and the values are for another.", "This is the lowest state found from ten collinear starts. The list's distances and energies, per magnetic atom, are from rougher runs with fewer k-points, on the structure relaxed from parallel spins. With the full k-points, and relaxed only where that promised a gain, the best other state lies 0.9 meV per magnetic atom higher. The gap depends on the order: in r²SCAN+U and on the same k-points, another state, with opposed spins and no net moment, has a gap that is 0.12 eV wider. The list leaves out further states, from +0.9 up. The atoms that count as magnetic here are all of the Mn and 2/3 of the W.", "The electrons with a U may settle in several states, and this is the lowest that a search found in this cell."]}}